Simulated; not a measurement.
{"formula": "Y2Ti2SiO9", "space_group": "C2/m", "property": "relaxed structure and formation energy", "method": {"name": "r²SCAN", "program": "dft", "known_error": "On oxides and halides in our tests, it missed measured formation enthalpies by 0.07 eV per atom and volumes by 1% on average. Its competing phases and elements may have used any of our builds. Put on one zero, their energies agreed within 0.13 meV per atom in nine of ten, but about one magnetic run in fifty ended in another state."}, "notes": ["A learned potential took the relaxation's first steps, and DFT finished it. No distortion of lower symmetry was looked for, except any that an order of spins or orbitals brings, so the crystal may be unstable against one.", "The hull is built from a list of measured and predicted phases of these elements, in the same method. Most of those were relaxed by a learned potential and then loosely by DFT, which in a few left the potential's cell as it was.", "In our tests the cohesive energies of 22 transition metals missed by 0.4 eV per atom on average, and a compound carries its elements' errors in proportion.", "A label such as Y1 counts that element's sites, in the structure's order.", "Our list of phases has no other structure of this formula, so none was compared.", "In a wide-gap oxide of Ti, V, Nb, Ta, Mo or W, the gap in r²SCAN is typically 0 to 15% below the measured edge of absorption, by our tests."], "structure": {"cell": {"a": 16.474, "b": 5.674, "c": 7.399, "beta": 111.08}, "sites": [["Y", "4i", 0.1045, 0, 0.6714], ["Y", "4i", 0.2139, 0, 0.3085], ["Ti", "4g", 0, 0.2412, 0], ["Ti", "4i", 0.4165, 0, 0.5454], ["Si", "4i", 0.3313, 0, 0.0046], ["O", "4h", 0, 0.2698, 0.5], ["O", "4i", 0.0112, 0, 0.1815], ["O", "4i", 0.2316, 0, 0.8721], ["O", "4i", 0.3454, 0, 0.2329], ["O", "4i", 0.4794, 0, 0.8119], ["O", "8j", 0.1256, 0.2591, 0.0485], ["O", "8j", 0.1636, 0.2525, 0.4842]], "relaxed_in": "r²SCAN", "before_relaxation": {"source": "a guess, made by putting other elements into another crystal's structure, and relaxing or resizing it with learned potentials", "space_group": "C2/m", "cell": {"a": 16.449, "b": 5.659, "c": 7.44, "beta": 111.23}, "sites": [["Y", "4i", 0.1037, 0, 0.6767], ["Y", "4i", 0.2129, 0, 0.3092], ["Ti", "4g", 0, 0.2421, 0], ["Ti", "4i", 0.4162, 0, 0.5458], ["Si", "4i", 0.3315, 0, 0.0062], ["O", "4h", 0, 0.2687, 0.5], ["O", "4i", 0.0139, 0, 0.1819], ["O", "4i", 0.2322, 0, 0.8695], ["O", "4i", 0.3446, 0, 0.2328], ["O", "4i", 0.4792, 0, 0.8128], ["O", "8j", 0.1257, 0.2569, 0.0452], ["O", "8j", 0.1638, 0.2533, 0.485]]}}, "values": {"formation_energy_eV_per_atom": -3.481, "energy_above_hull_meV_per_atom": 45, "cohesive_energy_eV_per_atom": 6.9, "band_gap_eV": 3.08, "gap_is_direct": true, "least_direct_gap_eV": 3.08, "density_g_per_cm3": 4.59, "volume_Å3_per_atom": 11.53, "magnetic_order": "none", "dimensions_of_bonding": 3, "is_polar": false, "nearest_neighbours_Å": {"Si–O": 1.58, "Ti–O": 1.87, "Y–O": 2.09}, "neighbours": {"Y1": "6 O at 2.09 to 2.51 Å [distorted YO₆ trigonal prism; 2 more O at 2.97 Å]", "Y2": "7 O at 2.28 to 2.48 Å [1 more O at 3.13 Å]", "Ti1": "6 O (2 at 1.88 and 4 at 1.97 Å) [TiO₆ octahedron, angles 83 to 95°]", "Ti2": "6 O at 1.87 to 2.18 Å [TiO₆ octahedron, uneven bonds, angles 78 to 103°]", "Si": "4 O (1 at 1.58, 1 at 1.62 and 2 at 1.65 Å) [SiO₄ tetrahedron]", "O1": "2 Ti at 2.01 Å (99° apart) and 2 Y at 2.31 Å", "O2": "2 Ti at 1.88 Å (93° apart) and 1 Y at 2.51 Å", "O3": "1 Si at 1.58 Å and 1 Y at 2.09 Å", "O4 and O6": "1 Si at 1.62 to 1.65 Å, 1 Ti at 1.97 to 2.18 Å and 1 Y at 2.42 to 2.44 Å", "O5": "3 Ti (1 at 1.87 and 2 at 1.97 Å)", "O7": "1 Ti at 1.88 Å and 3 Y (1 at 2.28, 1 at 2.43 and 1 at 2.48 Å)"}, "shortest_distances_of_other_pairs_Å": {"Ti–Ti": 2.74, "Ti–Si": 3.15, "Y–Ti": 3.16, "Y–Si": 3.45, "Y–Y": 3.46, "Si–Si": 3.89}, "lowest_mixture_of_other_formulas": [{"formula": "Y2Si2O7", "space_group": "C2/m", "share_of_atoms": 0.393, "formation_energy_eV_per_atom": -3.505, "structure_is_from": "the Materials Project"}, {"formula": "Y2Ti2O7", "space_group": "P2_1", "share_of_atoms": 0.393, "formation_energy_eV_per_atom": -3.655, "structure_is_by_analogy": true}, {"formula": "TiO2", "space_group": "I4_1/amd", "share_of_atoms": 0.214, "formation_energy_eV_per_atom": -3.326, "structure_is_from": "the Materials Project"}], "energy_above_that_mixture_meV_per_atom": 45}, "notes_on_the_results": {"notes": ["Through its 6 O, Y1 shares edges with 2 Y and 2 Ti, and corners with 2 Y (Y–O–Y 113°), 4 Ti and 1 Si. Through its 7 O, Y2 shares a face with 1 Ti, edges with 3 Y, and corners with 2 Y, 4 Ti and 3 Si. Through its 6 O, Ti1 shares edges with 2 Ti, and corners with 4 Y, 2 Ti (Ti–O–Ti 129°) and 2 Si. Through its 6 O, Ti2 shares a face with 1 Y, edges with 2 Y and 1 Ti, and corners with 4 Y, 2 Ti (Ti–O–Ti 129°) and 1 Si. Through its 4 O, Si shares corners with 4 Y and 3 Ti.", "The formation energy is relative to hcp Y (ferromagnetic in r²SCAN, unlike the real metal; the moments lower that metal by about 40 meV per Y atom), ω-Ti (lower in r²SCAN than its usual form), diamond Si and O₂ molecules.", "The Y₂Ti₂O₇ in the mixture lies 9 meV per atom below a measured form, which is in space group Fd-3m (COD 4030878).", "The TiO₂ in the mixture lies 14 meV per atom below its usual form, which is in space group P4_2/mnm (COD 9001681).", "The relaxed crystal is itself among the listed phases, one built by analogy with a form of Ce₂Ti₂SiO₉.", "No moments survive from a start with parallel spins.", "The band gap is direct, at Γ. The valence bands are as high at a point near k = (0.21, 0.17, −0.29), to within 0.01 eV. Here k is in the reciprocal axes of the conventional cell."]}, "run_times": {"relaxation_and_ground_state": ["The learned potential PET-MAD, first guess at the structure, which DFT may not use (28 atoms): 14 s on 4 vCPUs (Intel Xeon).", "r²SCAN single point, 2 runs (28 atoms): 10 s (36 k-points, spin-polarised) and 11 s (120 k-points) on 16 vCPUs (AMD EPYC).", "r²SCAN relaxation (28 atoms, 36 k-points, 6 steps): 12 s on 16 vCPUs (AMD EPYC).", "r²SCAN single point with band energies, 2 runs (28 atoms, 36 k-points): 7 s (bands at 20 k-points) and 12 s (bands at 67 k-points) on 16 vCPUs (AMD EPYC).", "Together these used 15 vCPU-minutes."]}}